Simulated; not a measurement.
{"formula": "CaMoO4", "space_group": "I4_1/a", "property": "the gap and the moments in a hybrid functional", "method": {"name": "a hybrid functional, starting from the crystal as relaxed in r²SCAN", "program": "dft", "settings": {"hybrid": "PBE0"}, "run_in": "PBE0", "as_run": ["The DFT code calculated the crystal as relaxed in r²SCAN, with no atom moved, in PBE0, which has 25% exact exchange at every range, with the rest of exchange and correlation from PBE."], "in_general": "Bands and any moments are made self-consistent in the hybrid from the ground state's magnetic order, with atoms held and without spin–orbit coupling. The less a crystal screens, the more exact exchange it needs. In our tests against 125 nonmagnetic solids' measured gaps, HSE06 was mostly nearer where PBE0 gave under 5 eV, which averaged 0.5 too wide. PBE0 was nearer above. Beyond 6.5 eV both fell short. The DFT code gives the levels and the moments, and our own scripts find the band edges among them."}, "notes": ["The DFT code calculated the crystal as relaxed in r²SCAN, with no atom moved, in PBE0, which has 25% exact exchange at every range, with the rest of exchange and correlation from PBE."], "structure": {"origin_choice": 2, "cell": {"a": 5.226, "c": 11.383}, "sites": [["Ca", "4a", 0, 0.25, 0.125], ["Mo", "4b", 0, 0.25, 0.625], ["O", "16f", 0.1506, 0.0075, 0.7097]], "relaxed_in": "r²SCAN", "starting_structure": "a measured one from the Crystallography Open Database"}, "values": {"band_gap_by_PBE0_in_eV": 5.66}, "notes_on_the_results": {"notes": ["Band gap (PBE0): 5.66 eV, direct, at Γ. r²SCAN's own gap is 3.80 eV, and direct."]}, "run_times": {"this_calculation": ["PBE0 single point with band energies (12 atoms, 32 k-points, bands at 2 k-points): 14 s on 16 vCPUs (AMD EPYC)."]}}